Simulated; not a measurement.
{"formula": "SrS", "space_group": "Fm-3m", "property": "shifts of the vibrations at Γ with pressure", "method": {"name": "harmonic modes at Γ, from force constants by displacements in r²SCAN+rVV10, in cells with 2% less and more volume, with the shape and atoms relaxed", "program": "The DFT code, with our own scripts for the modes and their slopes", "known_error": "In our tests on 14 insulators without moments, half of 62 measured slopes, all under 10 cm⁻¹ per GPa, were met within 0.4, and nine in ten within 1.1."}, "notes": ["A Grüneisen parameter is −d ln ν/d ln V, and a slope is that times the frequency over the bulk modulus, both at zero pressure and 0 K.", "Polar modes are taken at their transverse frequencies.", "In our tests, two codes' Grüneisen parameters differed by up to 0.15 for lines above 170 cm⁻¹, and mostly by up to 0.4 for those from 90 to 150, and none under 90 was compared.", "The remaining notes are on the crystal's structure and ground state.", "The gap in r²SCAN+rVV10 is typically 20 to 30% too narrow, by our tests."], "structure": {"cell": {"a": 6.016}, "sites": [["Sr", "4a", 0, 0, 0], ["S", "4b", 0.5, 0.5, 0.5]], "relaxed_in": "r²SCAN+rVV10", "starting_structure": "a measured one from the Crystallography Open Database"}, "values": {"highest_mode_slope_cm-1_per_GPa": 7.3, "highest_mode_gruneisen_parameter": 2.09, "least_gruneisen_parameter_of_modes_from_50_cm-1": 2.09, "modes": [{"frequency_cm-1": 191, "symmetry": "T1u", "allowed_in": "infrared", "gruneisen_parameter": 2.09, "slope_cm-1_per_GPa": 7.3, "kinetic_energy_and_motion": "S 73%, Sr 27%"}], "bulk_modulus_GPa": 54}, "measured": ["Measured: bulk modulus 58 GPa.", "Measured: bulk modulus 58 GPa (powder)."], "ground_state": {"method": "r²SCAN+rVV10", "program": "dft", "energy_above_hull_meV_per_atom": 0, "magnetic_order": "none"}, "notes_on_the_results": {"notes": ["A separate calculation of its harmonic spectrum, by frozen waves, found no imaginary mode at its own wavevectors."]}, "run_times": {"this_property": ["r²SCAN+rVV10 relaxation in a fixed cell (2 atoms, 9×9×9 k-mesh, 1 step): 3 s on 4 vCPUs (AMD EPYC 9R45).", "r²SCAN+rVV10 relaxation in a fixed cell, 2 runs (2 atoms, 9×9×9 k-mesh, 1 step): 5 s each on 4 vCPUs (AMD EPYC).", "r²SCAN+rVV10 finite-difference Γ-point phonons with their ground state, 3 runs (2 atoms, 6×6×6 k-mesh): 8 to 10 s each on 4 vCPUs (AMD EPYC), summing to 26 s.", "Together these used 2.6 vCPU-minutes."]}}